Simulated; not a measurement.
{"formula": "PuOsGeH2", "space_group": "Cmcm", "property": "band gap", "method": {"name": "HSE06, without phonons or spin–orbit coupling", "program": "dft", "known_error": "In our tests HSE06 closed several narrow gaps, of up to 0.3 eV, and an optical one of 0.75 eV. A zero can also be false where the real crystal has a lower symmetry."}, "notes": ["The run keeps the crystal's symmetry, so it could miss a gap that needs orbitals or charges to order.", "The remaining notes are on the crystal's structure and ground state.", "A partly filled 5f shell has several states in r²SCAN, and a calculation can end in one that is up to 0.1 eV per atom above the lowest, with another gap and another ranking of the magnetic orders. In our tests, r²SCAN's volumes for metals with moments on plutonium ran from 6% too small to 10% too large.", "The ground state's moments on plutonium are the spins alone, without the orbital moments that spin–orbit coupling brings. The real moments on plutonium, and their order, may be quite different, and in many such metals they vanish.", "DFT can miss strong correlation in the 5f bands of plutonium, so the real states at the Fermi level may be quite different.", "r²SCAN can give a metal moments that are too large, or that the real one lacks, and can choose the wrong order."], "caution": "The crystal's structure or ground state is in some doubt; see the notes after the results.", "values": {"band_gap_eV": 0.0}, "structure": {"cell": {"a": 3.98, "b": 10.633, "c": 5.862}, "sites": [["Pu", "4c", 0, 0.2945, 0.25], ["Os", "4a", 0, 0, 0], ["Ge", "4c", 0, 0.5787, 0.25], ["H", "8f", 0, 0.1588, 0.5601]], "relaxed_in": "r²SCAN", "starting_structure": "a calculated one from the Alexandria database"}, "ground_state": {"method": "r²SCAN", "program": "dft", "energy_above_hull_meV_per_atom": 4, "band_gap_eV": 0.0, "band_gap_with_spin_orbit_eV": 0.0, "magnetic_order": "antiferromagnetic"}, "notes_on_the_results": {"notes": ["The remaining notes are on the crystal's structure and ground state.", "In its magnetic order, a distortion shifts atoms by up to 0.03 Å, which is averaged out in the structure that is given.", "Spin–orbit coupling takes the ground state's density of states at the Fermi level from 0.27 to 0.37 per eV per atom."]}, "run_times": {"this_property": ["HSE06 single point with band energies (20 atoms, 80 k-points, bands at 10 k-points, spin-polarised): 16 min on 16 vCPUs (Intel Xeon).", "HSE06 single point with band energies, 2 runs (20 atoms, 80 k-points, bands at 10 k-points, spin-polarised): 7.0 to 7.1 min each on 32 vCPUs (AMD EPYC).", "PBEsol+U single point, 3 runs (20 atoms, 12 k-points, spin-polarised): 13 to 35 s each on 4 vCPUs (Intel Xeon), summing to 66 s.", "PBEsol+U search for the lowest filling of the orbitals (20 atoms, 12 k-points, spin-polarised, light settings): 3.4 min on 4 vCPUs (Intel Xeon).", "Together these used 12 vCPU-hours."]}}